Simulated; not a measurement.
{"property": "core-level binding energies and their shifts (XPS)", "surface": "TiN(111), with a full layer of O in the places of the next N, and H on one O in three", "species": "What this step leaves on the surface.", "step": "First ligand exchange, on TiN(111), with a full layer of O in the places of the next N, and H on one O in three: InMe₃ binds at O–H and loses Me as CH₄", "equation": "O–H* + InMe₃ → O–InMe₂* + CH₄", "notation": "A star marks what is bound to the surface. Me is methyl.", "molecules": ["InMe₃, trimethylindium (TMIn)", "CH₄, methane"], "structure_from": "r²SCAN+rVV10 in our DFT code relaxed it, after a search with a learned potential. In that functional the step's energy is -2.03 eV, where a negative one is downhill. That doesn't show that the step occurs, and the product may have lower forms.", "series": ["Core levels after a step on several surfaces: InMe₃ binds at X–H and loses Me as CH₄, changing the surface", "Core levels after a step on TiN(111), with a full layer of O in the places of the next N, and H on one O in three: MMe₃ binds at O–H and loses Me as CH₄, changing the central atom M"], "slab": "The slab was cut from the bulk crystal, with 7 atomic layers, of which 4 are Ti. The lowest 3 are held at the bulk's places. A held layer of O covers its back. Here its cell has 48 Ti, 36 N, 24 O, 9 H, In and 2 C in all, on 0.93 nm², which makes 1.08 of the added species per nm². The full, ordered layer is an idealised ending.", "definition": "A binding energy is the energy that takes one electron out of that atom's core shell, with the other electrons relaxed and the nuclei held, as in the main line of an X-ray photoelectron spectrum (XPS). It counts from the Fermi level. For a shift from a gas, the clean face's work function is added. A shift is this line less the other, so that a positive one is a higher binding energy. Its initial-state part is the change in the depth of the shell's Kohn–Sham level without a hole, and its final-state part is the rest, which is negative where the hole is better screened. Satellites, multiplets and vibrations are left out.", "method": "Plane-wave PAW DFT in VASP 6.6.1, in r²SCAN, RPBE and PBEsol, all on that one structure, with a cutoff of 450 eV, real-space projectors, Gaussian smearing of 0.15 eV, a shifted 3×3 mesh, and the Coulomb kernel cut off across the vacuum. The PAW files are Ti_sv, N_GW, O, H, In_d and C. Each energy is the difference of two self-consistent total energies, with and without the hole (ΔSCF). The hole is spherical and has no spin, and the rest of the core is frozen. The runs have no spin. The electron goes to the Fermi level. Our own classical correction, for a charge and its mirror image with the calculated dipole, takes out the repulsion of the hole's periodic images. Charges are Bader's, from critic2, and count the hole's own. They're only a rough guide to a shift, since a hole makes its atom's basin swell, and the border between two atoms of one element moves easily. So a species' gain of Bader electrons overstates what the hole draws from the slab, most of all where its atom is bonded to the surface. A bond here is a distance within about 0.4 Å of the sum of two covalent radii.", "scale": "The calculation gives only differences, so each functional is made to match one measured line of each element, which no shift depends on: In 3d5/2 at 443.9 eV from the Fermi level in indium (as given by the X-Ray Data Booklet); C 1s at 290.84 eV in CH4 gas (as given by Wang and Chong, 2025); O 1s at 539.9 eV in H2O gas (as given by Ozaki et al., 2016); N 1s at 405.52 eV in NH3 gas (as given by Jana and Herbert, 2023); Ti 2p3/2 at 453.8 eV from the Fermi level in titanium (as given by the X-Ray Data Booklet).", "known_errors": "Our lab check was on faces of metals, clean and with atoms or small molecules. r²SCAN missed 19 measured shifts of the substrate's own top atoms by 0.07 eV on average, or 20% of their mean size (RPBE by 0.06 eV and PBEsol by 0.06 eV), and by 0.1 at most, and had the right sign in 15 of the 15 of 0.2 eV or more. It missed 34 binding energies by 0.20 eV on average, or 0.05% (RPBE by 0.26 eV and PBEsol by 0.27 eV), and by 0.7 at most. In a change of those from one species or surface to another it missed by 0.29 eV, or 23% of the changes' mean size. That met our own marks. It had no case like this one, with such a species on this sort of substrate, so these values' errors may be larger. The scale of In and Ti is set in a metallic crystal, and carries over to other materials less well. On such scales r²SCAN's binding energies of gases were off from measurements by -0.1 to +0.1 eV for Sn, -1.2 to -0.3 eV for Ti, -1.1 to -0.3 eV for Cr, +0.3 to +0.4 eV for Fe and +0.2 to +0.9 eV for Co (at most 0.3%), and no other element was tested. A distance between such a line and another element's has that error too, and shifts between like compounds should be surer. On the molecules by which we chose the PAW files, r²SCAN's shifts differed on average from those of all-electron PySCF, whose whole core relaxes, by 0.04 eV for In (2%; 3 molecules; 0.08 eV in the final-state part alone), 0.05 eV for C (1%; 10 molecules; 0.03 eV in the final-state part alone), 0.03 eV for O (2%; 8 molecules; 0.05 eV in the final-state part alone), 0.04 eV for N (1%; 8 molecules; 0.02 eV in the final-state part alone) and 0.09 eV for Ti (3%; 3 molecules; 0.10 eV in the final-state part alone). In tests on Al, Cu or Ru, a line moved by 0.02 eV on average and 0.07 at most with the holes twice as far apart, at the same coverage (6 holes, in PBEsol); by 0.01 eV on average and 0.02 at most with a finer k-mesh (6 holes, in PBEsol); by 0.04 eV on average and 0.14 at most with a cutoff of 600 eV and exact projectors (6 holes, in r²SCAN). At the top of a tall species the holes' distance moved one by 0.11 eV. No thicker slab of a metal was tested. No shift of a surface species from a free molecule was checked against measurements, and such a one also has the error of the face's vacuum level. The lines are for this coverage, and include the field of the species in the other cells. In three PBEsol tests outside metals, a quarter of the coverage moved a line by 0.14 to 0.37 eV, or 14 to 27% of the species' change to the vacuum level. A line also depends on its structure: bonds 0.02 Å shorter moved one molecule's Hf 4f by 0.22 eV.", "substrate": {"about": "Its own lines are of a hole in a supercell of 128 atoms of the bulk crystal, at the slab's calculated lattice. The scales' crystals have lattices of their own, so even a pure metal's line can differ a little from the one that sets its scale.", "binding_energy_eV": {"Ti 2p3/2": {"r²SCAN": 454.73, "RPBE": 454.75, "PBEsol": 454.76}, "N 1s": {"r²SCAN": 397.22, "RPBE": 397.22, "PBEsol": 397.43}}, "clean_face's_work_function_eV": {"r²SCAN": 3.48, "RPBE": 3.35, "PBEsol": 3.56}, "work_function_with_the_species_in_r²SCAN_eV": 3.55}, "lines": [{"line": "In 3d5/2", "atom": "In1", "which_is": "In in C2H6In, bonded to 2 C, and to 2 O of the surface", "atoms_like_it_with_itself": 1, "bond_lengths_ang": {"C": [2.15, 2.15], "surface O": [2.25, 2.31]}, "height_over_the_clean_face's_outermost_heavy_atom_ang": 1.8, "binding_energy_eV": {"r²SCAN": 445.23, "RPBE": 445.1, "PBEsol": 445.06}, "shifts": [{"from": "free InMe3's In bonded to 3 C", "eV": {"r²SCAN": -1.78, "RPBE": -1.94, "PBEsol": -1.89}, "initial-state_part_in_r²SCAN_eV": 0.12, "final-state_part_in_r²SCAN_eV": -1.9}], "in_r²SCAN": {"bader_charge_without_and_with_the_hole_e": [1.41, 1.69], "species'_gain_of_bader_electrons_with_the_hole": 0.57, "correction_for_the_hole's_images_already_included_eV": -0.07}}, {"line": "C 1s", "atom": "C2", "which_is": "C in C2H6In, bonded to 3 H and In", "atoms_like_it_with_itself": 2, "bond_lengths_ang": {"H": [1.09, 1.09, 1.09], "In": [2.15]}, "height_over_the_clean_face's_outermost_heavy_atom_ang": 2.7, "doubt": "With a hole in every cell the work function is under 2 eV, so the species probably draws too many electrons. In one such test, putting the holes twice as far apart cut those by 30%, and the line by 0.11 eV.", "binding_energy_eV": {"r²SCAN": 284.44, "RPBE": 284.4, "PBEsol": 284.42}, "shifts": [{"from": "free InMe3's C bonded to 3 H and In", "eV": {"r²SCAN": -1.43, "RPBE": -1.58, "PBEsol": -1.49}, "initial-state_part_in_r²SCAN_eV": 0.04, "final-state_part_in_r²SCAN_eV": -1.47}], "in_r²SCAN": {"bader_charge_without_and_with_the_hole_e": [-0.39, -1.22], "species'_gain_of_bader_electrons_with_the_hole": 0.46, "correction_for_the_hole's_images_already_included_eV": -0.14}}, {"line": "O 1s", "atom": "O3", "which_is": "surface O bonded to 3 Ti, and to In of the species", "atoms_like_it_with_itself": 2, "bond_lengths_ang": {"Ti": [2.05, 2.06, 2.07], "species In": [2.25]}, "height_over_the_clean_face's_outermost_heavy_atom_ang": 0.0, "binding_energy_eV": {"r²SCAN": 530.56, "RPBE": 530.43, "PBEsol": 530.64}, "in_r²SCAN": {"bader_charge_without_and_with_the_hole_e": [-1.3, -0.84], "range_of_the_like_atoms'_initial-state_shifts_from_this_one_eV": [0.0, 0.07], "correction_for_the_hole's_images_already_included_eV": -0.01}}], "agreement_of_the_functionals": {"shifts_whose_sign_they_agree_on": 2, "shifts_whose_sign_they_disagree_on": 0, "their_mean_span": "0.15 eV, or 10% of the shifts' mean size"}, "clean_face's_top_atoms'_binding_energies_in_r²SCAN_eV": ["O bonded to H and 3 Ti, 0.0 Å deep: 532.67", "O bonded to 3 Ti, 0.1 Å deep: 530.14"], "structure": {"about": "In Å, with z along the outward normal. The atoms with lines are numbered, and the rest of the species and the slab's nearest atoms follow.", "cell_ang": [[10.347, 0.0, 0.0], [-5.174, 8.961, 0.0], [0.0, 0.0, 24.0]], "atoms": ["In1 0.00 0.00 0.00", "C2 1.95 0.01 0.92", "O3 0.06 -1.35 -1.80", "H 1.84 0.01 2.01", "H 2.53 0.87 0.60", "H 2.47 -0.89 0.60", "C -1.94 -0.13 0.93", "H -2.41 -1.04 0.57", "H -1.83 -0.16 2.01", "H -2.57 0.71 0.64", "Ti -1.68 -1.44 -2.88", "Ti 0.97 0.07 -2.97", "Ti 0.93 -2.91 -2.83", "O 0.05 1.48 -1.78", "H 2.68 3.07 -0.80", "O -2.51 0.07 -1.91", "O 2.65 0.07 -1.92", "H -2.54 3.06 -0.81", "N -0.80 0.07 -4.11", "N -0.78 -2.91 -4.08", "N 1.79 -1.44 -4.11", "O -2.52 -2.91 -1.88", "O 2.66 -2.91 -1.88", "O 0.07 -4.41 -1.88", "H 5.24 -1.40 -0.81", "O 2.66 3.05 -1.77", "O -2.52 3.05 -1.77", "Ti 0.07 -1.43 -5.31", "Ti -1.62 1.51 -2.93", "Ti 3.44 -1.42 -2.91", "O 5.24 -1.42 -1.77"]}, "run_times": ["the ground state of a slab in VASP, in PBEsol and then RPBE and then r²SCAN (120 atoms): 4,507 s on 16 vCPUs (AMD EPYC).", "a core hole of a slab in VASP, in PBEsol and then RPBE and then r²SCAN, 3 runs (120 atoms): 3,423 to 4,384 s each on 16 vCPUs (AMD EPYC, Intel Xeon)."]}